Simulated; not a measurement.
{"formula": "BaCuF4", "space_group": "I4/mcm", "property": "band gap", "method": {"name": "HSE06, without phonons or spin–orbit coupling", "program": "dft", "known_error": "In our tests on 44 magnetic insulators of 3d metals, HSE06 missed the measured gap, mostly an edge of absorption, by 0.7 eV on average, and was usually too wide."}, "notes": ["Whether the gap is direct is judged in the zone of the magnetic cell, which is twice as large as the crystal's primitive cell and folds its bands.", "Excitations within a partly filled d shell can absorb light far below this gap.", "The remaining notes are on the crystal's structure and ground state.", "r²SCAN can choose the wrong magnetic order, or give one to a crystal that really has none."], "caution": "The crystal's structure or ground state is in some doubt; see the notes after the results.", "values": {"band_gap_eV": 5.43, "gap_type": "indirect", "least_direct_gap_eV": 5.53, "sizes_of_the_largest_moments_within_atomic_spheres_μB": {"Cu": 0.81}}, "structure": {"cell": {"a": 5.991, "c": 10.936}, "sites": [["Ba", "4a", 0, 0, 0.25], ["Cu", "4d", 0, 0.5, 0], ["F", "16l", 0.1594, 0.6594, 0.1202]], "relaxed_in": "r²SCAN", "starting_structure": "a calculated one from the Alexandria database"}, "ground_state": {"method": "r²SCAN", "program": "dft", "energy_above_hull_meV_per_atom": 20, "band_gap_eV": 2.52, "magnetic_order": "antiferromagnetic"}, "notes_on_the_results": {"notes": ["The remaining notes are on the crystal's structure and ground state.", "Another structure of this formula, a measured one (COD 1534092) in space group Cmc2_1, lies 20 meV per atom below the crystal."]}, "run_times": {"this_property": ["HSE06 single point with band energies (24 atoms, 18 k-points, bands at 5 k-points, spin-polarised): 25 s on 16 vCPUs (AMD EPYC)."]}}